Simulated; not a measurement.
{"formula": "LiSr2LaTe4", "space_group": "P2/m", "property": "spin–orbit splittings at the band edges", "method": {"name": "r²SCAN with spin–orbit coupling", "program": "dft", "known_error": "In our tests on 11 semiconductors with no atom heavier than tellurium, r²SCAN's split-off energies were typically 5% under the measured ones (in Carrier and Wei, arXiv:cond-mat/0403409), while its gaps are usually too narrow, and its spin splittings have had only one test against measurement (Sakano et al., arXiv:1205.3005)."}, "notes": ["The bands, and so the gap, were made self-consistent with spin–orbit coupling, with no atom moved.", "The crystal has an inversion, which with time reversal keeps every level twofold, so no band's spins are split.", "The remaining notes are on the crystal's structure and ground state.", "The gap in r²SCAN+rVV10 is typically 20 to 30% too narrow, by our tests.", "With spin–orbit coupling a gap in r²SCAN+rVV10 is usually too narrow, so it needn't be nearer the real one than the gap without."], "structure": {"cell": {"a": 7.91, "b": 4.638, "c": 7.97, "beta": 109.07}, "sites": [["Li", "1a", 0, 0, 0], ["Sr", "1f", 0, 0.5, 0.5], ["Sr", "1g", 0.5, 0, 0.5], ["La", "1e", 0.5, 0.5, 0], ["Te", "2m", 0.2485, 0, 0.7626], ["Te", "2n", 0.2445, 0.5, 0.2368]], "relaxed_in": "r²SCAN+rVV10", "starting_structure": "a calculated one from the Alexandria database"}, "values": {"r²SCAN_gap_without_the_coupling_eV": 1.34, "r²SCAN_gap_with_the_coupling_eV": 1.11, "valence_top_at": "Γ", "conduction_bottom_at": "Γ", "valence_spin_splitting_meV": 0, "valence_spin_splitting_coefficient_α_eV_Å": 0, "conduction_spin_splitting_meV": 0, "conduction_spin_splitting_coefficient_α_eV_Å": 0}, "ground_state": {"method": "r²SCAN+rVV10", "program": "dft", "energy_above_hull_meV_per_atom": 47, "magnetic_order": "none"}, "notes_on_the_results": {"notes": ["Without the coupling, the valence edge at Γ has three levels within 64 meV. With it, the second pair of levels there lies 36 meV lower than the first, and the third 732 meV lower. The closest fit to one threefold level has a split-off energy of 713 meV. That doesn't count as a value, since without the coupling another level lies 578 meV lower, and the coupling here may be strong enough to mingle the two.", "Without the coupling, the conduction edge isn't a threefold level that lies clear of the other bands, so it gets no split-off energy."]}, "run_times": {"this_property": ["r²SCAN single point, 2 runs (8 atoms): 9 s (32 k-points) and 24 s (128 k-points) on 4 vCPUs (Intel Xeon).", "r²SCAN single point with band energies (8 atoms, 32 k-points, bands at 100 k-points): 5 s on 16 vCPUs (Intel Xeon).", "r²SCAN single point with band energies (8 atoms, 32 k-points, bands at 37 k-points): 9 s on 4 vCPUs (Intel Xeon).", "r²SCAN+SOC single point with band energies (8 atoms, 32 k-points, with a search for the band edges over many further k-points): 13 s on 16 vCPUs (Intel Xeon).", "Together these used 7.6 vCPU-minutes."]}}